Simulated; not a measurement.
{"formula": "Ti3NbPd", "space_group": "C2/m", "property": "optical response and colour of a metal", "method": {"name": "r²SCAN", "program": "dft", "known_error": "In our tests on 21 metals, its reflectance near 633 nm missed the measured one by 4 percentage points in the median, but by 19 to 28 in copper, TiN and AuAl₂, and in an earlier test by 38 in VN."}, "notes": ["The spectrum is that of independent particles, without local fields or spin–orbit coupling. The free electrons' damping isn't calculated, but taken as 0.1 eV. The transitions between bands are smeared by 0.1 eV, and their lifetimes, which would smooth peaks and dips, are left out.", "A reflectance is a flat surface's at normal incidence, and the colour is that of its mirror reflection in daylight. They and ε are means over polarisations. The film is free-standing and has that mean ε, and the sunlight is AM1.5G. The sphere is far smaller than the wavelength, and a value for a range is a mean over photon energy. The dip is the lowest clear local minimum from 390 to 750 nm, and its place is only rough.", "The lowest plasmon is taken as the first energy at which ε₁ rises through zero with an ε₂ under 2, or under 5 if that zero is sharp. The strongest peak of energy loss can lie far higher. Over 8 eV ε₁ often grazes zero, so the plasmon can be many eV wide, and another zero could have counted. Its energy hasn't been tested against measurement."], "structure": {"cell": {"a": 9.956, "b": 3.298, "c": 10.111, "beta": 91.47}, "sites": [["Ti", "4i", 0.0347, 0, 0.3485], ["Ti", "4i", 0.2592, 0, 0.7581], ["Ti", "4i", 0.4463, 0, 0.1405], ["Nb", "4i", 0.3393, 0, 0.4472], ["Pd", "4i", 0.143, 0, 0.0549]], "relaxed_in": "r²SCAN", "starting_structure": "a calculated one from the Alexandria database"}, "values": {"unscreened_plasma_energy_of_free_electrons_eV": 3.31, "least_unscreened_plasma_energy_over_polarisations_eV": 2.27, "polarisation_of_plasmon_and_onset": "in the direction in which the crystal conducts best", "lowest_plasmon_eV": 11.41, "interband_onset_eV": null, "reflectance_percent": {"450 nm": 51, "550 nm": 54, "633 nm": 59, "650 nm": 59}, "permittivity_at_633_nm": {"ε1": -4.9, "ε2": 19}, "dip_in_reflectance": {"wavelength_nm": 420, "reflectance_percent": 50}, "interband_ε2": {"0.5 eV": 101, "0.75 eV": 79, "1 eV": 56, "1.25 eV": 45, "1.5 eV": 29, "2 eV": 19, "3 eV": 17, "5 eV": 10}, "plasmonic_quality_−ε1/ε2_at_633_nm": 0.25, "colour_CIELAB": {"L*": 79, "a*": 3, "b*": 3, "C*": 4}, "sunlight_absorbed_by_an_opaque_piece_percent": 37, "daylight_through_a_10_nm_film_percent": 25, "width_of_hyperbolic_range_eV": 0.0, "absorption_of_a_small_sphere_in_water_um2_per_um3": {"400 to 700 nm": 14, "700 to 1350 nm": 4.0}, "mean_interband_ε2_from_800_to_2500_nm": 59}, "ground_state": {"method": "r²SCAN", "program": "dft", "energy_above_hull_meV_per_atom": 68, "magnetic_order": "none"}, "notes_on_the_results": {"notes": ["The free electrons' plasma energy is 3.31 eV (4.4 along b, 2.9 at 40° from a and 2.3 at 39° from c). The plasmon is given for light polarised in the direction in which the crystal conducts best. That polarisation's ε₁ first rises through zero at 2.67 eV, but with an ε₂ of 15 that is too damped to count as a plasmon. The lowest zero that is sharp, or has little loss, is the plasmon at 11.41 eV.", "For light polarised in the direction in which the crystal conducts best, the ε₂ of the transitions between bands is already over 1 at 0.3 eV, the lowest energy that is looked at, so no onset is given. A clear window, in which it stays under 1 just above the plasmon, is looked for only where the plasmon lies under 5 eV.", "At 633 nm, by axis, ε is −8.2 + 19i along b, −7.4 + 21i at 34° from a and 1.0 + 18i at 32° from c. Depending on the polarisation, the reflectance runs from 51 to 63%, a contrast of 11 points by the unrounded values.", "The absorption of a small sphere of it in water has no strong, clear peak between 0.5 and 5 eV, but rises to 49 μm² per μm³ by 5 eV. The sphere's plasmon needs ε₁ near −3.5 and a small ε₂.", "From 1.90 eV to 3.36 eV, ε₁ is negative for one polarisation and positive for another. But to count as hyperbolic it has to be larger in size than ε₂ in both, and no such range is 0.05 eV wide. Within that stretch it comes nearest at 2.24 eV, where ε is −4.5 + 16i at 36° from a and 3.4 + 19i at 34° from c."]}, "run_times": {"this_property": ["r²SCAN single point with independent-particle optics (10 atoms, 324 k-points, 170 bands, k·p interpolation between the k-points): 2.2 min on 4 vCPUs (AMD EPYC)."]}}